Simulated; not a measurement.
{"formula": "BaCaAg2Au2", "space_group": "P-3m1", "property": "Bader charges", "method": {"name": "r²SCAN, with Bader's analysis of the density", "program": "our DFT code", "known_error": "In our tests on over 100 crystals, our DFT code's and VASP's mean charges of an element differed by 0.01 e in the median, and by about 0.3 e at most, in perchlorates, where our DFT code's match a calculation with all the electrons."}, "notes": ["A Bader charge is not an oxidation state: in a salt it's usually smaller, and in an alloy it also counts how the atoms share the space.", "Our own script averages the atoms' charges, and gives any maximum of the density on a bond between two like atoms of a non-metal or metalloid to those atoms.", "Electrons between the atoms, as in an electride, count as an atom's unless the density has a maximum there.", "The values leave out spin–orbit coupling."], "structure": {"cell": {"a": 4.781, "c": 7.802}, "sites": [["Ba", "1a", 0, 0, 0], ["Ca", "1b", 0, 0, 0.5], ["Ag", "2d", "1/3", "2/3", 0.3017], ["Au", "2d", "1/3", "2/3", 0.7081]], "relaxed_in": "r²SCAN", "starting_structure": "a calculated one from the Alexandria database"}, "values": {"mean_charges_e": {"Ba": 1.34, "Ca": 1.42, "Ag": -0.39, "Au": -0.99}, "mean_basin_volumes_Å3": {"Ba": 28.8, "Ca": 13.8, "Ag": 25.0, "Au": 30.9}}, "ground_state": {"method": "r²SCAN", "program": "our DFT code", "energy_above_hull_meV_per_atom": 10, "magnetic_order": "none"}, "run_times": {"this_property": ["Our DFT code, r²SCAN single point with Bader charges (6 atoms, 756 k-points): 21 s on 4 vCPUs (AMD EPYC)."]}}